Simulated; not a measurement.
{"property": "adsorption energy", "adsorbate": "SiHCl3", "adsorbate_name": "trichlorosilane", "adsorbate_formula": "HCl3Si", "surface": "bare MgO(100)", "series": ["Adsorption of the chlorosilanes on bare MgO(100), changing the number of Cl", "Adsorption of SiHCl3 on bare oxides, changing the oxide"], "definition": "The energy of the slab with one adsorbate, less those of the relaxed clean slab and the free adsorbate, so that a negative one means binding. It has no zero-point, thermal or spin–orbit term.", "method": "Plane-wave PAW DFT, with a dipole correction and Gaussian smearing of 0.01 eV, extrapolated to none. r²SCAN+rVV10 relaxed the slabs at a cutoff of 570 eV with the Γ point. rev-vdW-DF2, RPBE-D3, HSE06-D3 and ωB97M-V are self-consistent single points on those structures, at 510 eV (570 for ωB97M-V). D3 is the dftd3 library's, with zero damping for RPBE and Becke–Johnson damping for HSE06. The free adsorbate is in a box, at Γ. The DFT code's cutoffs are the middle of a smooth edge, and its single points have its search for lower electronic states. The slab's runs have no spin, and that with the adsorbate was tested for a magnetic state.", "slab": "The slab was cut from the bulk crystal, with 3 planes, of which the lowest is held. Its back is bare and relaxed. Its cell has 48 Mg and 48 O, and one adsorbate on one side, which is 0.71 per nm².", "search": "The learned potential PET-MAD with D3 and another learned potential proposed poses from 208 starts and 48 further moves. DFT took a few steps in 8 trials, and went on to relax 4. The search was for the whole molecule, and didn't look for its reactions, whose products may lie much lower. Starts were put in contact, so a barrier may lie between the gas and a structure here.", "known_errors": "Against 25 measured energies of small molecules on bare MgO, TiO₂ and ZnO, r²SCAN+rVV10 passed our check. It missed them by 0.12 eV on average (20% of their mean), always binding too strongly, and changes between like cases by 0.08 eV (23%). The other methods' errors in the energies were 9% in rev-vdW-DF2, 17% in RPBE-D3, 24% in HSE06-D3 and 19% in ωB97M-V. None of those adsorbates had Cl or Si, so this case counts as unchecked. In 76 adsorptions of molecules on silicon and, less often, its oxide and nitride, mostly weak ones, the mean differences from our values corrected to CCSD(T) were 8% (0.05 eV) for r²SCAN+rVV10, 10% for rev-vdW-DF2, 12% for ωB97M-V, 15% for RPBE-D3 and 17% for HSE06-D3. In 70 random cases, two searches that were at least as thorough as this one differed by over 0.05 eV in five (by up to 1.2 eV, or about 50%), and in a sixth only one of them found a minimum with the molecule whole. So a lower structure is missed in a few per cent or more. In 25 cases, 1.3 to 2 times the area moved the energy by 0.02 eV on average (1%), and 0.19 at most. In 27 cases on nine crystalline faces, a slab half as thick again moved it by 0.01 eV on average (1%) and 0.08 at most, but on rutile TiO₂(110) the thickness moved it by up to 0.3 eV (12%).", "adsorption_energy_eV": {"r²SCAN+rVV10": -1.49, "rev-vdW-DF2": -1.22, "RPBE-D3": -1.41, "HSE06-D3": -1.87, "ωB97M-V": -1.52}, "agreement": "The 5 functionals agree on the sign. They span 0.65 eV, or 44% of r²SCAN+rVV10's value.", "in_r²SCAN+rVV10": {"geometry": {"about": "A bond here is a distance within 0.4 Å of the sum of two covalent radii, or 0.3 Å with H.", "binding": "Its Si is bonded to 1 O of the surface; 3 of its Cl are each bonded to 1 Mg of the surface. Within the slab 1 Mg–O bond opened.", "bonds_to_the_surface": {"adsorbate Si (which had bonds to 3 Cl and 1 H) to surface O (which had bonds to 5 Mg)": {"ang": [1.66], "bond_index_ICOBI": [0.81]}, "adsorbate Cl (which had bonds to 1 Si) to surface Mg (which had bonds to 5 O)": {"ang": [2.49, 2.49, 2.75], "bond_index_ICOBI": [0.12, 0.12, 0.08]}}, "height_of_its_lowest_Si_over_the_outermost_Mg_and_O_ang": 2.28, "its_most_changed_bonds_free_and_adsorbed_ang": {"Si–Cl": [[2.03, 2.29], [2.03, 2.29], [2.03, 2.112]], "Si–H": [[1.466, 1.47]]}, "largest_move_in_the_slab_but_for_H_ang": {"O": 0.63}, "shortest_distance_to_its_periodic_images_ang": 8.78}, "parts_of_the_energy_eV": {"straining_the_slab": 1.53, "straining_the_adsorbate": 3.53, "joining_the_two_in_those_shapes": -6.55}, "rVV10's_term_within_the_whole_eV": -0.36, "bader_charges_e": {"net_on_the_adsorbate's_atoms": -0.12, "at_its_closest_bonds_before_and_after": {"adsorbate Si (which had bonds to 3 Cl and 1 H)": [2.97, 2.98], "surface O (which had bonds to 5 Mg)": [-1.74, -1.74], "adsorbate Cl (which had bonds to 1 Si)": [-0.77, -0.81], "surface Mg (which had bonds to 5 O)": [1.74, 1.75]}}, "dipole_of_the_free_adsorbate_debye": 0.76, "shift_of_the_vacuum_level_on_adsorption_eV": 1.0, "vibrations": {"about": "Harmonic and unscaled. The slab is fixed but for atoms bonded to the adsorbate (unless 6.5 or more times as heavy as their partner), so some modes are partly the slab's. The zero-point change is with all of it fixed. The adsorbed list has only modes with over 12% of their kinetic energy on the adsorbate, so it may lack the Si–O and Mg–Cl stretching against the surface, in which mostly the slab's lighter atom moves. Modes against the surface are rough, and those under 100 cm⁻¹ aren't listed.", "free_per_cm": [2303, 805, 803, 595, 593, 489, 250, 173, 173], "adsorbed_per_cm": [2239, 1027, 825, 665, 454, 437, 419, 366, 349, 344, 322, 275, 243, 233, 218, 205, 155, 152, 133], "change_of_zero_point_energy_on_adsorption_eV": 0.03}, "other_relaxed_structures": [{"binding": "Its Si is bonded to 1 O of the surface; 2 of its Cl are each bonded to 1 Mg of the surface; its H is bonded to 1 Mg of the surface. Within the slab 1 Mg–O bond opened.", "closest_bonds": ["adsorbate Si (which had bonds to 3 Cl and 1 H) to surface O (which had bonds to 5 Mg), 1.77 Å", "adsorbate Cl (which had bonds to 1 Si) to surface Mg (which had bonds to 5 O), 2.57 Å"], "energy_from_the_same_zero_eV": -0.8}], "structure": {"about": "In Å, from the slab's nearest atom, with z along the outward normal.", "cell_ang": [[11.866, 0.0, 0.0], [0.0, 11.866, 0.0], [0.0, 0.0, 25.0]], "adsorbate": ["Si -0.07 -0.07 1.66", "H 0.81 0.81 2.44", "Cl -1.64 1.57 1.96", "Cl 1.57 -1.64 1.96", "Cl -1.52 -1.52 2.17"], "nearest_atoms_of_the_slab": ["O 0.00 0.00 0.00", "Mg -1.62 1.55 -0.54", "Mg 1.55 -1.62 -0.54", "Mg -1.62 -1.62 -0.57", "Mg 1.53 1.52 -0.64", "O -3.04 2.96 -0.68", "O 2.97 -3.04 -0.68", "O -0.02 2.92 -0.65", "O 2.92 -0.02 -0.65", "O -3.00 -0.05 -0.66", "O -0.05 -3.00 -0.66", "O -3.03 -3.03 -0.65", "Mg -4.50 1.45 -0.66", "Mg 1.45 -4.50 -0.66", "Mg -1.52 4.42 -0.66", "Mg 4.43 -1.52 -0.66", "Mg -0.04 -0.04 -2.85"]}}, "orbital_levels_from_the_vacuum_eV": {"about": "A thin slab's edges differ from a thick crystal's, and may be those of either face. An empty level within 1.2 eV of the vacuum is left out.", "r²SCAN+rVV10": {"clean_slab_over_the_whole_zone": {"highest_filled": -5.45, "lowest_empty": -1.36}, "free_adsorbate": {"highest_filled": -8.33}, "with_the_adsorbate_on_the_mesh": {"highest_filled": -6.41, "lowest_empty": -2.24, "shares_of_those_on_the_adsorbate": [0.0, 0.01]}}, "HSE06": {"clean_slab_over_the_whole_zone": {"highest_filled": -6.1, "lowest_empty": -1.22}, "free_adsorbate": {"highest_filled": -9.01}, "with_the_adsorbate_on_the_mesh": {"highest_filled": -7.11, "lowest_empty": -2.15, "shares_of_those_on_the_adsorbate": [0.0, 0.01]}}}, "runs_below": "They are those on the slab with its adsorbate, and any that ran out of memory. The references' had like inputs, and are left out with their warnings. The first steps were stopped after six on purpose, which the DFT code can call a failure.", "run_times": ["relaxations with a learned potential, and not DFT (101 atoms): 19 s on one shared H100.", "search for poses with the learned potential PET-MAD-S 1.6.0 and D3 (101 atoms): 961 s on 16 vCPUs (AMD EPYC).", "r²SCAN+rVV10 first steps from several poses in the DFT code, 2 runs (101 atoms): 401 to 752 s each on 8 vCPUs (Intel Xeon).", "r²SCAN+rVV10 relaxation, 2 runs (101 atoms): 93 to 138 s each on 8 vCPUs (AMD EPYC).", "r²SCAN+rVV10 forces at displaced structures, for vibrations, in the DFT code (101 atoms): 2,667 s on 8 vCPUs (Intel Xeon).", "r²SCAN+rVV10 single point, 2 runs (101 atoms): 193 to 327 s each on 8 vCPUs (Intel Xeon).", "rev-vdW-DF2 and RPBE single points (101 atoms): 28 s on 8 vCPUs (AMD EPYC).", "HSE06 single point (101 atoms): 257 s on 8 vCPUs (AMD EPYC).", "ωB97M-V single point (101 atoms): 1,110 s on 8 vCPUs (Intel Xeon)."]}